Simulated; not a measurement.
{"formula": "Ce2O3", "space_group": "P-3m1", "property": "altermagnetism and spin splitting", "method": {"name": "r²SCAN+U (U = 1 eV on Ce)", "program": "dft", "known_error": "Its classing of a given order agreed with a second analysis for all 137 antiferromagnets in our tests, so it is as sure as the calculated order and structure."}, "notes": ["The remaining notes are on the crystal's structure and ground state.", "A real form can lie above another if it is made at high pressure or temperature. DFT can also misrank two forms, as r²SCAN puts rutile above anatase, and hcp Co above bcc.", "In our tests on UO₂, CeO₂ and CeF₃, the gap in r²SCAN+U was about 1 to 3 eV too narrow (against the measured gaps in Chen and Kaltsoyannis, J. Phys. Chem. C 126, 11426, 2022; Lukens et al., Chemical Science, 2023; and Itoh et al., Journal of Luminescence, 2009).", "r²SCAN+U can choose the wrong magnetic order, or give one to a crystal that really has none."], "caution": "The crystal's structure or ground state is in some doubt; see the notes after the results.", "values": {"is_altermagnet": false, "largest_spin_moment_within_a_sphere_μB": 0.92}, "structure": {"cell": {"a": 3.877, "c": 6.091}, "sites": [["Ce", "2d", "1/3", "2/3", 0.2458], ["O", "1a", 0, 0, 0], ["O", "2d", "1/3", "2/3", 0.6457]], "relaxed_in": "r²SCAN+U (U = 1 eV on Ce)", "starting_structure": "a calculated one from the Materials Project"}, "ground_state": {"method": "r²SCAN+U", "program": "dft", "energy_above_hull_meV_per_atom": 24, "magnetic_order": "antiferromagnetic"}, "notes_on_the_results": {"notes": ["In the calculated order, spins are opposed in all of the Ce–Ce pairs at 3.74 Å and in all at 3.82 Å. The real crystal's pattern can be another.", "It isn't an altermagnet, since an inversion takes one spin's atoms to the other's, which makes the two spins' bands the same at every k-point. None of the orders that were searched is one.", "The remaining notes are on the crystal's structure and ground state.", "The crystal lies 24 meV per atom above another structure of this formula, one from the Materials Project in space group Ia-3."]}}